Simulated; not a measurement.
{"formula": "Sr2CuO3", "space_group": "Immm", "property": "band gap", "method": {"name": "HSE06, without phonons or spin–orbit coupling", "program": "dft", "known_error": "In our tests on nine magnetic oxides of copper, HSE06's gap was always wider than the measured one, by 1.4 eV on average."}, "notes": ["Whether the gap is direct is judged in the zone of the magnetic cell, which is twice as large as the crystal's primitive cell and folds its bands.", "Excitations within a partly filled d shell can absorb light far below this gap.", "The remaining notes are on the crystal's structure and ground state.", "r²SCAN can choose the wrong magnetic order, or give one to a crystal that really has none."], "values": {"band_gap_eV": 3.13, "gap_type": "indirect", "least_direct_gap_eV": 3.45, "sizes_of_the_largest_moments_within_atomic_spheres_μB": {"Cu": 0.63}}, "measured": ["The measured optical gap is about 1.5 eV, the absorption edge, at an unstated temperature, taken here to be of the form with space group Immm (quoted by Popović et al., arXiv:cond-mat/0101302, 2001).", "A measured optical gap includes the effect of vibrations, which usually narrow it, by as much as 1 eV in the widest gaps. The exciton's binding lowers it too, and only some calculations include that. It can lie above a calculated one where the gap is indirect or forbidden, or where it is read from a Tauc plot, which depends on the kind of transition that is assumed.", "Measured: band gap 1.5 eV (single-chain cuprate).", "Measured: ordered moment 0.06 μB (for Cu)."], "structure": {"cell": {"a": 3.51, "b": 3.915, "c": 12.639}, "sites": [["Sr", "4i", 0, 0, 0.3528], ["Cu", "2a", 0, 0, 0], ["O", "2d", 0.5, 0, 0.5], ["O", "4i", 0, 0, 0.1544]], "relaxed_in": "r²SCAN", "starting_structure": "a measured one from the Crystallography Open Database"}, "ground_state": {"method": "r²SCAN", "program": "dft", "energy_above_hull_meV_per_atom": 0, "band_gap_eV": 1.14, "magnetic_order": "antiferromagnetic"}, "run_times": {"this_property": ["HSE06 single point with band energies (12 atoms, 36 k-points, bands at 7 k-points, spin-polarised): 2.1 min on 16 vCPUs (AMD EPYC)."]}}